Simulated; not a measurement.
{"formula": "CaGe2O5", "space_group": "Pbam", "property": "point defect", "of": {"defect": "N on O's site", "site": ["O", "4h", 0.1567, 0.0719, 0.5]}, "method": {"name": "r²SCAN supercell at one k-point, searched from several starting structures in PBEsol, corrected for its size, and set against HSE06's band edges", "program": "VASP 6.6.1, with our DFT code for the band edges and the permittivity, and pydefect 0.10.1 for the correction", "known_error": "Twenty-four acceptors' levels were 0.26 eV from measured ones on average, and mostly too deep; formation energies were 0.5 eV off for Schottky and Frenkel pairs, nearly all in halides, and a like calculation of neutral oxygen vacancies was 0.8 eV off."}, "notes": ["N₂ and O₂ are taken as no richer than at 1000 K and 1 bar, and all else is at 0 K.", "The remaining notes are on the crystal's structure and ground state.", "The measured crystal that matches it was made under high pressure, and may be only metastable at normal pressure.", "The gap in r²SCAN is typically 20 to 30% too narrow, by our tests."], "caution": "Some of these results are doubtful; see the notes after them.", "structure": {"cell": {"a": 7.314, "b": 8.294, "c": 5.722}, "sites": [["Ca", "4g", 0.1352, 0.3337, 0], ["Ge", "4e", 0, 0, 0.2466], ["Ge", "4h", 0.1086, 0.6458, 0.5], ["O", "4f", 0, 0.5, 0.2918], ["O", "4g", 0.1573, 0.0552, 0], ["O", "4h", 0.1567, 0.0719, 0.5], ["O", "8i", 0.1057, 0.7926, 0.2602]], "relaxed_in": "r²SCAN", "starting_structure": "a measured one from the Crystallography Open Database"}, "values": {"host_band_gap_eV": 4.88, "stable_charges": [0, -1], "further_charges_may_be_stable": true, "transition_levels": [{"charges": "0/-1", "above_valence_band_eV": 2.62, "below_conduction_band_eV": 2.26}], "formation_energy_with_fermi_level_at_valence_band_top_eV": {"0": 2.41, "-1": 5.03}, "formation_energy_with_fermi_level_in_mid_gap_eV": 2.41, "growth_for_these_energies": {"favours_the_defect": "most", "chemical_potentials_from_elements_at_0_K_eV": {"N": -1.03, "O": -2.8}, "in_equilibrium_with": ["elemental Ge", "N₂ gas at 1000 K and 1 bar", "solid CaGeO₃ from the Materials Project"]}, "unpaired_electrons": {"0": 1, "-1": 0}, "capture_of_a_carrier": {"charge_before": -1, "captures": "hole", "zero_phonon_line_eV": 2.62, "relaxation_energy_eV": 1.27, "mean_phonon_energy_meV": 54, "huang_rhys_factor": 23.4, "classical_barrier_to_nonradiative_capture_eV": 0.36, "emission_peak_if_radiative_eV": 1.35, "emission_width_at_300_K_eV": 0.7}}, "ground_state": {"method": "r²SCAN", "program": "our DFT code", "energy_above_hull_meV_per_atom": 0, "magnetic_order": "none"}, "notes_on_the_results": {"notes": ["Charges from +1 to −1 were calculated, in a supercell of 128 atoms whose images lie 11.4 Å apart. There, at one mean-value k-point, away from Γ, VASP relaxed nine defect structures with PBEsol, and then, with r²SCAN, the best at each charge that the defect held. A relaxation stops, often at its first step in the second functional, once it is predicted to gain under 4 meV more in the first or 8 meV in the second, and that gain is counted. One that runs out of steps may have up to 50 meV left. The size correction (after Kumagai and Oba) uses a static permittivity of 9.2 to 10.8 by axis. Of three sites it is on the one that is lowest at a charge of −1, by 0.85 and 1.14 eV in PBEsol. Its other charges were started only there, and on another site its levels may differ. Of the four sites that O has, only three were calculated.", "Aligned by the mean electrostatic potential, HSE06's valence-band top lies 0.79 eV below r²SCAN's, and its conduction-band bottom 0.33 eV above r²SCAN's, whose gap is 3.76 eV with the supercell's settings. Unless it is said below, a deep level stays put while those edges move, so its depth changes by that edge's shift.", "At a charge of −1, it has 3 Ge at 1.81 to 1.89 Å, where O had 3 Ge at 1.82 to 1.94 Å. At a charge of 0, with one unpaired electron and 71% of the atoms' spin on one N, it has 3 Ge at 1.88 to 1.94 Å, where O had 3 Ge at 1.82 to 1.94 Å. At a charge of +1, it has 3 Ge at 1.92 to 1.95 Å, where O had 3 Ge at 1.82 to 1.94 Å.", "At a charge of −1 the defect can capture a hole from the valence-band top, which frees 2.62 eV. The atoms then move, by 2.5 amu^½ Å in mass-weighted distance, and give 1.27 eV to phonons, so the emission peaks at 1.35 eV. Of that relaxation, 0.31 eV is the correction for the cell's size, mostly for the ions' polarisation beyond it. The motion and its forces are only those within the cell. By the forces that set off that motion, the phonons' mean energy is 54 meV, and so the Huang–Rhys factor is 23. That makes the band 0.62 eV wide at half its height in the cold, and 0.70 eV at 300 K. The two states' parabolas cross 0.36 eV up, which is the classical barrier to capture without light. Any error in HSE06's gap passes into these energies. Stiff modes rule the phonons' mean energy, so the Huang–Rhys factor is a lower bound. The hole is taken from its band's edge, though by this method it first traps itself in this crystal, by 0.86 eV, which would lower the zero-phonon line by as much. In our tests in GaN, this method's emission peaks were 0.15 to 0.9 eV too low.", "At a charge of +1, but for the move of the valence-band top to HSE06's, holes are bound hardly more deeply than in the perfect crystal, if at all, and may lie on the host. So that charge isn't counted. Whether a charge more positive than 0 is stable isn't known, since that turns on an energy that this method can't give.", "These numbers aren't settled, and are only for information. With the Fermi level at the valence-band top, the formation energy came out at 2.04 eV at a charge of +1. Counted from the valence-band top, the runs put the level (+1/0) at 0.37 eV.", "Only the nearest neighbours are listed, so longer bonds may be left out. HSE06 often makes so wide a gap too narrow, by a few tenths of an eV or, in the widest, by over 2 eV, so levels may lie further from one edge or both than is given, and one just inside the true gap may be missed. The edges' error also passes into the formation energies of charged states, and of those with a shallow or localised carrier."]}, "run_times": {"this_property": ["Our DFT code, r²SCAN single point (32 atoms, 24 k-points): 15 s on 4 vCPUs (AMD EPYC).", "Our DFT code, HSE06 single point with band energies (32 atoms, 16 k-points, bands at 1 k-point): 75 s on 16 vCPUs (AMD EPYC).", "Our DFT code, r²SCAN single point with band energies (32 atoms, 60 k-points, bands at 4 k-points): 20 s on 4 vCPUs (AMD EPYC).", "Our DFT code, r²SCAN DFPT Γ-point phonons, permittivity and Born charges with their ground state (32 atoms, 24 k-points, further k-points of its own for the field's response): 90 s on 16 vCPUs (AMD EPYC).", "pydefect, finite-size charge corrections, 9 runs: 2 to 3 s each on 4 vCPUs, summing to 23 s.", "Its runs, timed or not, include those on the perfect crystal, and any on an element, but not those behind its hull of competing phases."]}}